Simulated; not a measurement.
{"formula": "NaCdVO4", "space_group": "Cmcm", "property": "effective masses", "method": {"name": "r²SCAN without spin–orbit coupling or phonons, as the bare bands' conductivity masses, averaged over each edge's carriers at 300 K", "program": "The DFT code and BoltzTraP2 26.3.1"}, "notes": ["A carrier's mass is the harmonic mean over directions.", "The distance to the next band is the least at one k-point, among the states within 0.1 eV of the edge.", "Coordinates of k are in the reciprocal axes of the conventional cell.", "The remaining notes are on the crystal's structure and ground state.", "In a chromate or an alkali metal's vanadate, the gap in r²SCAN can be too wide, as four were by 15 to 23% in our tests."], "caution": "Some of these results are doubtful; see the notes after them.", "values": {"electron_mass_mₑ": 3.7, "electron_masses_by_direction_mₑ": {"along c": 1.9, "along b": 5.9, "along a": 7.2}, "electron_density_of_states_mass_mₑ": 4.1, "effective_density_of_conduction_states_at_300_K_per_cm3": 2e+20, "conduction_bottom_at": "zone-boundary point k = (0, 1, 0)", "distance_to_the_next_conduction_band_eV": 0.01, "hole_mass_mₑ": 1.9, "hole_masses_by_direction_mₑ": {"along a": 1.6, "along c": 2.0, "along b": 2.0}, "hole_density_of_states_mass_mₑ": 1.8, "effective_density_of_valence_states_at_300_K_per_cm3": 5.8e+19, "valence_top_at": "zone-boundary point k = (0, 1, 0)", "distance_to_the_next_valence_band_eV": 0.05}, "structure": {"cell": {"a": 5.828, "b": 9.129, "c": 7.034}, "sites": [["Na", "4c", 0, 0.3174, 0.25], ["Cd", "4a", 0, 0, 0], ["V", "4c", 0, 0.6498, 0.25], ["O", "8f", 0, 0.2423, 0.5562], ["O", "8g", 0.242, 0.5373, 0.25]], "relaxed_in": "r²SCAN", "starting_structure": "a calculated one from the Materials Project"}, "ground_state": {"method": "r²SCAN", "program": "dft", "energy_above_hull_meV_per_atom": 0, "magnetic_order": "none"}, "notes_on_the_results": {"notes": ["The remaining notes are on the crystal's structure and ground state.", "Learned potentials relaxed some other structures of this formula and put them higher, and DFT didn't calculate them, so one may still be lower."], "on_the_method": {"known_error": "We have no test on bands as narrow as its electrons', whose masses depend strongly on the functional, and whose real carriers often hop as small polarons, while in our tests the holes' masses of nine semiconductors were 13% off HSE06's."}}, "run_times": {"this_property": ["r²SCAN single point with band energies, 2 runs (14 atoms, 48 k-points): 8 s (bands at 60 k-points) and 12 s (bands at 53 k-points) on 4 vCPUs (AMD EPYC).", "r²SCAN single point with band energies, 3 runs (14 atoms, 48 k-points): from 10 s (bands at 272 k-points) to 11 s (bands at 320 k-points) on 16 vCPUs (AMD EPYC), summing to 32 s.", "BoltzTraP2, band interpolation and Boltzmann transport (14 atoms, 8 bands, 361 irreducible k-points): 7 s on 4 vCPUs (Intel Xeon).", "Together these used 10 vCPU-minutes."]}}